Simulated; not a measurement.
{"formula": "Mn2GeS4", "space_group": "Pnma", "property": "magnetic ordering temperature, exchange couplings and magnons", "method": {"name": "r²SCAN linear response, with a classical Monte Carlo", "program": "The DFT code and UppASD 6.0.2"}, "notes": ["The spins are turned slightly, with all the electrons free to relax, and the energy is mapped on E = −Σ J e·e over pairs of unit vectors, so a positive J favours parallel spins.", "The magnons are from linear spin-wave theory without anisotropy.", "The Curie–Weiss temperature is much rougher than an ordering temperature, and can have the wrong sign where couplings compete.", "A coupling's neighbours are the number of such pairs that an atom of its first site has, on average.", "With the same couplings, quantum spins S would have mean-field and Curie–Weiss temperatures (S + 1)/S times as large as these classical ones.", "An element's sites are numbered as they come in the structure.", "The remaining notes are on the crystal's structure and ground state.", "r²SCAN can choose the wrong magnetic order, or give one to a crystal that really has none."], "caution": "The crystal's structure or ground state is in some doubt; see the notes after the results.", "values": {"neel_temperature_K": 111, "mean_field_temperature_K": 190, "curie_weiss_temperature_K": -316, "model_keeps_the_order": true, "magnon_bandwidth_meV": 29, "fastest_magnon_speed_km_per_s": 6.7, "slowest_magnon_speed_km_per_s": 2.9, "mean_spins_with_what_they_induce_μB": {"Mn1": 4.94, "Mn2": 4.9}, "chief_couplings": [{"pair": "Mn1–Mn1", "distance_Å": 3.7, "neighbours": 2, "spins": "parallel", "J_meV": -3.0}, {"pair": "Mn1–Mn2", "distance_Å": 3.92, "neighbours": 2, "spins": "parallel", "J_meV": -2.1}, {"pair": "Mn1–Mn2", "distance_Å": 4.55, "neighbours": 2, "spins": "opposed", "J_meV": -10.2}, {"pair": "Mn1–Mn2", "distance_Å": 4.6, "neighbours": 2, "spins": "opposed", "J_meV": -12.3}, {"pair": "Mn2–Mn2", "distance_Å": 4.8, "neighbours": 4, "spins": "opposed", "J_meV": -8.3}, {"pair": "Mn2–Mn2", "distance_Å": 6.9, "neighbours": 2, "spins": "parallel", "J_meV": -2.6}]}, "structure": {"cell": {"a": 12.717, "b": 7.403, "c": 6.021}, "sites": [["Mn", "4a", 0, 0, 0], ["Mn", "4c", 0.2713, 0.25, -0.0067], ["Ge", "4c", 0.0895, 0.25, 0.4146], ["S", "4c", 0.0927, 0.25, 0.7789], ["S", "4c", 0.4298, 0.25, 0.2426], ["S", "8d", 0.1677, 0.0157, 0.2495]], "relaxed_in": "r²SCAN", "starting_structure": "a measured one from the Crystallography Open Database"}, "ground_state": {"method": "r²SCAN", "program": "dft", "energy_above_hull_meV_per_atom": 0, "magnetic_order": "antiferromagnetic"}, "notes_on_the_results": {"notes": ["In this calculation it is an insulator. The moment on S1 (0.17 μB) counts as induced, and not as a spin. Induced moments are by Hirshfeld's partitioning.", "All of one atom's couplings add up to: Mn1 +27.1, Mn2 +62.8 meV. In such a sum each counts as positive where it favours this order. The model fades them out between 7 and 14 Å, and each sum is of the faded ones, though the chief couplings are given whole. In the model, parallel spins lie 63 meV per spin above this order, with the structure held.", "In the model this order is stable against every small turn, so no spiral, canting or other order lies lower.", "The response is on a k-mesh of 32 points, with a smearing of 0.05 eV.", "For Cr, Mn, Fe and Ni, r²SCAN's couplings are usually too strong (judging by Alaei et al., arXiv:2504.15764). Classical spins order too low, which partly hides that in the temperature.", "The remaining notes are on the crystal's structure and ground state.", "The crystal's relaxation moved far from the starting structure.", "An atom of Mn has a shortest bond of 2.51 Å, against 2.28 in the starting structure. So it may have ended in a higher spin state than the real crystal's, and then the structure, moments and gap aren't the real one's.", "Without a U, the gap in r²SCAN of a compound with moments on an open d shell can be several times too narrow."]}, "run_times": {"this_property": ["r²SCAN single point (28 atoms, 36 k-points, spin-polarised, light settings): 12 s on 16 vCPUs (AMD EPYC).", "r²SCAN single point with exchange couplings (28 atoms, 32 k-points, spin-polarised): 6.3 min on 16 vCPUs (Intel Xeon).", "UppASD, classical Heisenberg Monte Carlo temperature scan with the model's ground state and spin waves (8 spins and 656 couplings per cell, supercells of some thousands of spins): 3.1 min on 2 vCPUs (AMD EPYC).", "Together these used 1.8 vCPU-hours."]}}